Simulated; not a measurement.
{"formula": "Co3Ga", "space_group": "Fm-3m", "property": "band gap", "method": {"name": "HSE06, without phonons or spin–orbit coupling", "program": "dft", "known_error": "In our tests HSE06 closed several narrow gaps, of up to 0.3 eV, and an optical one of 0.75 eV. A zero can also be false where the real crystal has a lower symmetry."}, "notes": ["The remaining notes are on the crystal's structure and ground state.", "r²SCAN puts the magnetic metals Cr, Fe and Co too low in energy beside many of their compounds, so one that has been made can seem unstable, most of all where that element is among its competing phases.", "r²SCAN can give a metal moments that are too large, or that the real one lacks, and can choose the wrong order."], "caution": "The crystal's structure or ground state is in some doubt; see the notes after the results.", "structure": {"cell": {"a": 5.674}, "sites": [["Co", "4a", 0, 0, 0], ["Co", "8c", 0.25, 0.25, 0.25], ["Ga", "4b", 0.5, 0.5, 0.5]], "relaxed_in": "r²SCAN", "starting_structure": "a calculated one from the Alexandria database"}, "values": {"band_gap_eV": 0.0}, "ground_state": {"method": "r²SCAN", "program": "dft", "energy_above_hull_meV_per_atom": 11, "band_gap_eV": 0.0, "magnetic_order": "ferromagnetic"}, "notes_on_the_results": {"notes": ["Neither spin has a gap at the Fermi level in HSE06.", "The remaining notes are on the crystal's structure and ground state.", "Learned potentials relaxed some other structures of this formula and put them higher, and DFT didn't calculate them, so one may still be lower."]}, "run_times": {"this_property": ["HSE06 single point with band energies (4 atoms, 7×7×7 k-mesh, bands at 8 k-points, spin-polarised): 1.8 min on 16 vCPUs (AMD EPYC).", "HSE06 single point (4 atoms, 7×7×7 k-mesh, spin-polarised): 23 s on 16 vCPUs (AMD EPYC).", "Together these used 35 vCPU-minutes."]}}